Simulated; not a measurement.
{"formula": "Ag2AlBSe4", "space_group": "I-4", "property": "point defect", "of": {"defect": "Si on B's site"}, "method": {"name": "HSE06 supercell at one k-point, with the atoms held where r²SCAN left them after a search in PBEsol, and corrected for its size", "program": "VASP 6.6.1, with our DFT code for the band gap and the permittivities, and pydefect 0.10.1 for the correction"}, "notes": ["Charges from +1 to −3 were calculated, in a supercell of 48 atoms whose images lie 10.6 Å apart. There, at one mean-value k-point, away from Γ, VASP relaxed 20 defect structures with PBEsol, and then, with r²SCAN, the best at each charge that the defect held. A relaxation stops, often at its first step in the second functional, once it is predicted to gain under 4 meV more in the first or 8 meV in the second, and that gain is counted. One that runs out of steps may have up to 50 meV left. The size correction (after Kumagai and Oba) uses a static permittivity of 8.7 to 9.8 by axis.", "Only the nearest neighbours are listed, so longer bonds may be left out.", "The remaining notes are on the crystal's structure and ground state.", "r²SCAN puts Cu's and Ag's filled d levels too high, so such a compound's gap is typically 0.6 to 1.1 eV too narrow, and can close."], "caution": "Some of these results are doubtful; see the notes after them.", "values": {"host_band_gap_eV": 2.36, "stable_charges": [1, -1], "transition_levels": [{"charges": "+1/-1", "above_valence_band_eV": 2.01, "below_conduction_band_eV": 0.35}]}, "structure": {"cell": {"a": 5.87, "c": 10.145}, "sites": [["Ag", "2a", 0, 0, 0], ["Ag", "2c", 0, 0.5, 0.25], ["Al", "2b", 0, 0, 0.5], ["B", "2d", 0, 0.5, 0.75], ["Se", "8g", 0.191, 0.2773, 0.635]], "relaxed_in": "r²SCAN", "starting_structure": "a calculated one from the Alexandria database"}, "ground_state": {"method": "r²SCAN", "program": "our DFT code", "energy_above_hull_meV_per_atom": 37, "magnetic_order": "none"}, "notes_on_the_results": {"notes": ["VASP then ran HSE06 on five of the defect's structures and on the perfect cell, with the atoms held. Those are the states that were stable in r²SCAN or might become so, and the hybrid hasn't tested any other charge. The valence-band top is the perfect cell's highest level, moved by r²SCAN's step from its k-point to the true top, and the gap of 2.4 eV is HSE06's by our DFT code.", "As the Fermi level rises through the gap, the defect's charge goes from +1 to −1. (+1/−1) lies 2.01 eV above the valence-band top and 0.35 eV below the conduction-band bottom. It takes more than one electron at once (negative U), and there the charge 0 lies 0.33 eV higher by a hydrogen-like estimate.", "Counting from the valence-band top, the study from r²SCAN's energies, in the same gap, has (+1/−1) at 1.93 eV.", "At a charge of +1, it has 4 Se at 2.26 Å, where B had 4 Se at 2.08 Å. At a charge of −1, it has 3 Se at 2.39 to 2.43 Å and 2 Ag at 2.66 to 2.71 Å, where B had 4 Se at 2.08 Å (of which 1 Se is now 3.86 Å away), and lies 1.7 Å off the site.", "At a charge of −3 at least one starting structure didn't settle, or rearranged the whole cell, and is left out."], "on_the_method": {"known_error": "Twenty donors' levels were 0.13 eV from measured ones on average, but the eight deeper than 0.1 eV were 0.3 off and the worst 1.2."}}, "run_times": {"this_property": ["Our DFT code, r²SCAN single point (8 atoms, 4×4×4 k-mesh): 5 s on 4 vCPUs (AMD EPYC 9R45).", "Our DFT code, HSE06 single point with band energies (8 atoms, 4×4×4 k-mesh, bands at 1 k-point): 47 s on 16 vCPUs (AMD EPYC).", "Our DFT code, r²SCAN single point with band energies (8 atoms, 5×5×5 k-mesh, bands at 4 k-points): 10 s on 4 vCPUs (AMD EPYC).", "Our DFT code, r²SCAN DFPT Γ-point phonons, permittivity and Born charges with their ground state (8 atoms, 5×5×5 k-mesh, further k-points of its own for the field's response): 48 s on 16 vCPUs (AMD EPYC).", "pydefect, finite-size charge corrections, 31 runs: 2 to 3 s each on 4 vCPUs (AMD EPYC), summing to 77 s.", "Its runs, timed or not, include those on the perfect crystal, and the semilocal search for the defect's structures."]}}